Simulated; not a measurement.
{"formula": "Sc4Sn", "space_group": "Imma", "property": "magnetic ground state among collinear orders", "method": {"name": "r²SCAN", "program": "dft", "known_error": "On metals with no moment on V to Ni or in an f shell in our tests, it told rightly whether a magnet has a net moment or is an antiferromagnet in 4 of 7, gave moments to 7 of 18 that have no magnetic order, and made weak magnets' moments several times too large. Its competing phases and elements may have used any of our builds. Put on one zero, their energies agreed within 0.13 meV per atom in nine of ten, but about one magnetic run in fifty ended in another state."}, "notes": ["The moments are spins alone, and a site's is that within a sphere whose radius is about 0.4 of its atom's shortest bond.", "A label such as Sc1 counts that element's sites, in the structure's order.", "The values with spin–orbit coupling rest on a further run, with no atom moved and the spins started along c. All the others leave it out.", "The polarisation is averaged over about 0.1 eV.", "r²SCAN can give a metal moments that are too large, or that the real one lacks, and can choose the wrong order."], "caution": "Some of these results are doubtful; see the notes after them.", "values": {"magnetic_order": "ferromagnetic", "kind_of_order_is_decided_in_this_method": true, "net_moment_μB_per_formula_unit": 3.15, "magnetisation_T": 0.32, "site_moments_μB": {"Sc1": 0.71, "Sc2": 0.45, "Sc3": 0.44, "Sn": -0.09}, "spin_polarisation_at_fermi_level_percent": 26, "with_spin_orbit": {"sizes_of_spin_moments_μB": {"Sc": {"from": 0.44, "to": 0.72}}, "net_spin_moment_μB_per_formula_unit": 3.17}, "without_it_on_the_same_k_points": {"sizes_of_spin_moments_μB": {"Sc": {"from": 0.44, "to": 0.72}}, "net_spin_moment_μB_per_formula_unit": 3.17}, "list_of_orders": [{"order": "parallel spins", "energy_meV_per_magnetic_atom": 0}, {"order": "spins opposed in all of the Sc3–Sc3 pairs at 2.93 Å, none at 3.04 Å and none of the Sc1–Sc1 pairs at 4.97 Å (0.3 to 0.7 μB on Sc)", "energy_meV_per_magnetic_atom": 8.7}, {"order": "spins opposed in none of the Sc3–Sc3 pairs at 2.93 Å, none at 3.04 Å and half of the Sc1–Sc1 pairs at 4.97 Å (0.4 to 0.6 μB on only 5/8 of the Sc)", "energy_meV_per_magnetic_atom": 18.7}]}, "structure": {"cell": {"a": 4.97, "b": 6.167, "c": 15.055}, "sites": [["Sc", "4a", 0, 0, 0], ["Sc", "4e", 0, 0.25, 0.3993], ["Sc", "8h", 0, 0.0032, 0.1986], ["Sn", "4e", 0, 0.25, 0.612]], "relaxed_in": "r²SCAN", "starting_structure": "a calculated one from the Alexandria database"}, "ground_state": {"method": "r²SCAN", "program": "dft", "energy_above_hull_meV_per_atom": 103}, "notes_on_the_results": {"notes": ["By their coarse meshes of k-points, the list's energies can be several meV off.", "This is the lowest state found from 19 collinear starts. The list's distances and energies, per Sc, are from rougher runs with fewer k-points, on the structure relaxed from parallel spins. With the two compared states relaxed and with the full k-points, the best other state lies 7.5 meV per Sc higher. The list leaves out further states, from +31 up."]}}